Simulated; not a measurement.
{"formula": "ThO2", "space_group": "Fm-3m", "property": "the elastic constants, and the bulk, shear and Young's moduli", "method": {"name": "small strains, starting from the crystal as relaxed in vdW-DF-cx", "program": "VASP 6.6.1", "run_in": "vdW-DF-cx", "as_run": ["VASP strained the relaxed crystal, in vdW-DF-cx."], "in_general": "The cell is strained slightly along each independent direction, its atoms are relaxed, and the elastic constants are read from the stresses, in the ground state's own method and magnetic order. The moduli are Hill's means for a dense polycrystal at 0 K. They say how a perfect crystal gives at first, and nothing of when it yields or breaks. Our DFT code, VASP or ABINIT gives the forces and stresses, and our own scripts fit the constants to them. Outside our DFT code they also relax the atoms, and they correct VASP's stress for its cutoff."}, "notes": ["VASP strained the relaxed crystal, in vdW-DF-cx."], "structure": {"cell": {"a": 5.577}, "sites": [["Th", "4a", 0, 0, 0], ["O", "8c", 0.25, 0.25, 0.25]], "relaxed_in": "vdW-DF-cx", "starting_structure": "a measured one from the Crystallography Open Database"}, "values": {"bulk_modulus_in_GPa": 201, "shear_modulus_in_GPa": 94, "Young's_modulus_in_GPa": 243}, "notes_on_the_results": {"notes": ["Elastic constants in GPa (atoms relaxed under strains of about 1%): C₁₁ = 365, C₁₂ = 119, C₄₄ = 77.9.", "A polycrystal, by Hill's mean: bulk modulus 201 GPa, shear modulus 93.7 GPa, Young's modulus 243 GPa, Poisson's ratio 0.30."]}, "run_times": {"this_calculation": ["The learned potential PET-OMat, finite-difference Hessian to precondition DFT's relaxation, 2 runs (3 atoms): 8 to 10 s each on 4 vCPUs (Intel Xeon).", "VASP, vdW-DF-cx relaxation in a fixed cell for the elastic constants, 2 runs (3 atoms, 432 k-points, 2 steps): 38 to 45 s each on 16 vCPUs.", "Together these used 23 vCPU-minutes."]}}